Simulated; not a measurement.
{"formula": "Pb0.733Ag0.267Se", "space_group": "Fm-3m", "property": "random alloy", "of": {"alloy": "Pb1-xAgxSe", "x": 0.267}, "method": {"name": "r²SCAN+rVV10 on a special quasirandom cell of 60 atoms, at 0 K and without the entropy of mixing", "program": "The DFT code, and icet 4.0 for the arrangement", "known_error": "We have no test on such alloys, and in our tests on eight alloys of two metals, the mixing energy missed the measured or fitted one by 17 meV per atom on average, and by 48 in Cu–Au."}, "notes": ["The distances are means over each shared site's 6 nearest atoms.", "The formation energy is relative to fcc Ag, fcc Pb and trigonal Se."], "caution": "Some of these results are doubtful; see the notes after them.", "structure": {"cell": {"a": 5.956}, "sites": [[{"Pb": 0.733, "Ag": 0.267}, "4a", 0, 0, 0], ["Se", "4b", 0.5, 0.5, 0.5]], "relaxed_in": "r²SCAN+rVV10", "starting_structure": "one between the relaxed PbSe and AgSe, both begun in the structure of PbSe, which is a measured one from the Crystallography Open Database"}, "values": {"mixing_energy_meV_per_atom": 45.8, "interaction_parameter_eV_per_shared_site": 0.468, "formation_energy_eV_per_atom": -0.464, "net_spin_moment_μB_per_atom": 0.0, "density_g_per_cm3": 8.17, "volume_Å3_per_atom": 26.4, "volume_above_vegards_law_percent": 0.1, "mean_nearest_neighbour_distances_Å": {"Pb–Se": 3.02, "Ag–Se": 2.89}}, "ground_state": {"method": "r²SCAN+rVV10", "program": "dft", "energy_above_hull_meV_per_atom": 55}, "notes_on_the_results": {"notes": ["The cell has no gap in r²SCAN+rVV10, so HSE06 wasn't run.", "By a learned potential, AgSe would distort in this structure and gain 52 meV per atom. Its energy and volume leave that out, while the alloy's cell was free to distort, so the mixing energy may be too low, and the departure from Vegard's law may be the distortion's.", "Among measured and predicted phases the hull is of PbSe (Fm-3m), AgSe2 (Pa-3) and Ag2Se (P2_12_12_1), and lies 9 meV per atom below the end members in this structure, from which the mixing energy is taken.", "The mixing energy takes the end members on the cell's own k-points, and would be 46.1 meV per atom with them on their usual meshes. In our tests on small cells of metals, the k-points left errors of up to 4 meV per atom in the mixing energy.", "Neither end member was found to have moments, and the cell was started with parallel spins on Ag. Another cell, which was started without spin, gave a mixing energy of 45.8 meV per atom, at x = 0.267. No other start was tried, so a lower state may exist.", "The cell ended with next to no moment.", "The structure is the supercell's average, in PbSe's symmetry, and the atoms lie up to 0.46 Å from its sites. A learned potential took the relaxation's first steps, and DFT finished it."]}, "run_times": {"this_property": ["r²SCAN+rVV10 single point, 4 runs (2 atoms): from 3 s (6×6×6 k-mesh, spin-polarised) to 20 s (1,920 k-points) on 4 vCPUs (AMD EPYC), summing to 29 s.", "r²SCAN+rVV10 relaxation (2 atoms, 7×7×7 k-mesh, 4 steps): 10 s on 4 vCPUs (AMD EPYC 7R43).", "r²SCAN+rVV10 single point with band energies, 2 runs (2 atoms, 7×7×7 k-mesh): 3 s (bands at 73 k-points) and 3 s (bands at 3 k-points) on 4 vCPUs (Intel Xeon 6975P-C).", "r²SCAN+rVV10+SOC single point with band energies (2 atoms, 6×6×6 k-mesh, bands at 6 k-points): 4 s on 4 vCPUs (AMD EPYC 9R45).", "r²SCAN+rVV10+SOC single point with density of states (2 atoms, 13×13×13 k-mesh): 9 s on 4 vCPUs (AMD EPYC).", "The learned potential PET-MAD, first guess at the structure, which DFT may not use (2 atoms): 11 s on 4 vCPUs (AMD EPYC).", "r²SCAN+rVV10 single point, 6 runs (2 atoms): from 5 s (6×6×6 k-mesh, spin-polarised) to 19 s (1,920 k-points) on 4 vCPUs (Intel Xeon), summing to 48 s.", "r²SCAN+rVV10 single point, 2 runs (60 atoms, 4×4×4 k-mesh): 2.1 to 8.4 min each on 16 vCPUs.", "r²SCAN+rVV10 relaxation, 6 runs (2 atoms): from 5 s (1,024 k-points, 2 steps) to 21 s (13×13×13 k-mesh, spin-polarised, 5 steps) on 4 vCPUs (Intel Xeon), summing to 78 s.", "r²SCAN+rVV10 relaxation, 3 runs (60 atoms, 3×3×3 k-mesh, 6 steps): from 2.4 min to 14 min (spin-polarised) on 16 vCPUs, summing to 21 min.", "r²SCAN+rVV10 single point with band energies (2 atoms, 10×10×10 k-mesh, bands at 177 k-points): 7 s on 4 vCPUs (Intel Xeon).", "The learned potential PET-OMat, relaxations of the shaken end members, with the choice of their supercell (60 atoms): 2.0 min on 4 vCPUs (AMD EPYC).", "icet and the learned potential PET-OMat, search for a special quasirandom structure, and its relaxation to start DFT from (60 atoms): 41 s on 4 vCPUs (AMD EPYC).", "Together these used 8.8 vCPU-hours.", "Of these, the runs added for a random alloy's supercell (methods run: r²SCAN+rVV10, a learned potential) used 8.8 vCPU-hours.", "A calculation may also rest on runs that weren't added for it.", "Its runs, timed or not, include those on its pure end members."]}}